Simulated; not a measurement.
{"molecule": "Rh(CO)2", "what": "How dicarbonylrhodium ionises, takes up an electron and breaks into ions, in the gas", "formula": "C2O2Rh", "ligands": {"CO": "carbonyl"}, "about": "Each species is calculated as one molecule in vacuum, in its lowest form found. Molecules are chosen to fill series, and some have never been made.", "series": ["The ions of M(CO)2, in the gas", "The ions of Rh(CO)L (L neutral), in the gas", "The ions of RhL2 (L neutral), in the gas", "The ions of Rh(C2H4)₂₋ₙ(CO)ₙ, in the gas", "The ions of Rh(CO)ₙ, in the gas", "The ions of Rh(CO)₂₋ₙ(PF3)ₙ, in the gas", "Ions by the loss of CO from M(CO)2, in the gas", "Ions by the loss of CO from Rh(CO)L (L neutral), in the gas", "Ions by the loss of L from Rh(CO)L (L neutral), in the gas", "Ions by the loss of L from RhL2 (L neutral), in the gas", "Ions by the loss of CO from Rh(CO)ₙ, in the gas"], "method": {"program": "PySCF 2.15.1, with density fitting. Our own code converges most of its orbitals, by direct minimisation, moves the atoms, and does some of its sums in a faster order.", "structures": "Relaxed in ωB97X-D3(BJ) and def2-TZVP (def2-SVP on C and H past 12 atoms), with core potentials beyond Kr, and with diffuse s and p functions for an anion. Differences of its forces gave the harmonic vibrations. Hirshfeld's charges and spins rest on spherical, spin-restricted Hartree–Fock atoms in their ground configurations, with fractional fillings.", "search": "A neutral's shapes, conformers and spins were searched with the learned potential OrbMol-v2, and then with DFT. Each ion was relaxed in its likely spins, first in def2-SVP, from the neutral's structure, from forms that the potential proposed and, with up to 8 atoms, from stretched and bent ones. It's the lowest form that any start reached, even if its bonds changed. Other isomers weren't searched for, and may lie lower.", "energies": "Differences of single points on those structures, with all electrons and scalar relativity (X2C), in x2c-TZVPPall with diffuse s, p and d functions (on H, x2c-TZVPall with a diffuse s). Each electronic state is the lowest found in ωB97X-D3(BJ), and the other methods start from it. Open shells are unrestricted, and so is a singlet where that was found to lower it. The main method is ωB97M-V, whose VV10 term is added after convergence, and B2GP-PLYP is a double hybrid. Each species has the spin that is lowest in ωB97M-V, unless all three other functionals put another lower. PBE0, and r²SCAN more so, tend to spread a hole or an extra electron too widely, which makes such ions too stable. An anion counts only if it holds its electron, in ωB97M-V and at its own structure, since the energy of one that doesn't depends on the basis.", "CCSD(T)": "On BHandHLYP's determinant of the same state, in x2c-QZVPPall with diffuse s to f functions (on H, x2c-TZVPPall with diffuse s and p). The empty orbitals are cut to the natural ones with fillings over about 10⁻⁴, and MP2 adds the rest. The valence is correlated, with the outer core of groups 1 to 12 and the filled d shell of groups 13 and 14. It isn't extrapolated to a complete basis.", "shared_terms": "Every method's value includes the same spin–orbit shift, from two-component X2C with Boettger's screening, in a split-valence basis, with 30% exact and 70% non-collinear Slater exchange, whose spin part is scaled where a transition metal's spin would otherwise change. In tests that scaling itself lowered a state by up to 0.14 eV (2% of an ionisation energy), and which states had it isn't recorded. The shift can also miss much of a degenerate level's lowering, which matters most in small radicals of heavy metals. Adiabatic values and thresholds are for 0 K, with the same unscaled zero-point energies. Vertical ones have none. An affinity is positive where the anion lies below the neutral.", "neutrals_whose_search_was_refined_in_PBE0-D3(BJ)_in_dft": ["Rh(CO)2", "CO"]}, "checks_against_measurements": ["On 24 measured vertical ionisation energies of transition metals' compounds (d⁰ and d¹⁰ halides and oxides, metallocenes and two carbonyls), ωB97M-V is off by a mean of 0.22 eV (2.3%), which passes the limit of 5% that was set beforehand, as do its trends. It had no case like this one, so this counts as unchecked.", "On 23 measured adiabatic ionisation energies of transition metals' compounds (small oxides, carbonyls, Cp compounds and three monofluorides), ωB97M-V is off by a mean of 0.22 eV (2.9%), which passes the limit of 5% that was set beforehand, as do its trends. It had no case like this one, so this counts as unchecked.", "On 36 measured adiabatic electron affinities of transition metals' compounds (mostly oxides and carbonyls, with only two halides), ωB97M-V is off by a mean of 0.20 eV (9.8%), which passes the limit of 12% that was set beforehand, as do its trends. It had no case like this one, so this counts as unchecked.", "On 14 measured vertical detachment energies (two thirds of them of metal halides' closed-shell anions), ωB97M-V is off by a mean of 0.13 eV (2.7%), but that is too few to judge. It gave no value for 1 more. Its mean signed error is -2.0%, and its largest is 0.22 eV. Its differences between related molecules are 17% off, and 5 of the 5 that are clearly not zero have the right sign. The other methods' mean errors are PBE0-D3(BJ) 11.1% on 14, r²SCAN-D4 15.0% on 14, B2GP-PLYP-D3(BJ) 5.4% on 14, CCSD(T) 1.2% on 14.", "On 16 measured thresholds of dissociative ionisation (of halomethanes, three hydrides and three carbonyls), ωB97M-V is off by a mean of 0.25 eV (2.1%), which passes the limit of 3% that was set beforehand, as do its trends. It had no case like this one, so this counts as unchecked.", "Vertical affinities and the other thresholds have no check of their own."], "check_of_the_search": "120 of these molecules, of up to 25 atoms, were drawn at random and calculated again from other starts, with twice the search. Of 63 main-group ones, 59 kept their ionisation energies and adiabatic affinity within 0.05 eV (about 0.5% of an ionisation energy), and in 1 a value changed by over 0.2 eV or only one search found the ion. Of 57 with a transition metal, 54 kept their ionisation energies and adiabatic affinity within 0.05 eV (about 0.5% of an ionisation energy), and in none a value changed by over 0.2 eV or only one search found the ion.", "check_in_a_second_code": "Psi4 1.11 repeated ωB97M-V's single points for 56 small molecules drawn at random, from its own first guess and with no search for the electronic state. Of 99 adiabatic ionisation energies and affinities, 88 agree within 0.02 eV (about 0.2% of an ionisation energy, or 1% of an affinity), and 9 differ by over 0.1 eV. In 8 of those Psi4's total energies are the higher, as they would be if it stopped in a higher state. The median difference is 0.3 meV. ", "doubts": ["Some of these results are doubtful; see the notes after them."], "ionisation": {"vertical_ionisation_energy": {"eV": {"ωB97M-V": 8.0, "PBE0-D3(BJ)": 8.22, "r²SCAN-D4": 8.35, "B2GP-PLYP-D3(BJ)": 8.44, "CCSD(T)": 8.19}, "agreement": "They agree on its sign, and span 0.44 eV (5% of ωB97M-V's).", "of_which_eV": {"spin–orbit": -0.01}}, "adiabatic_ionisation_energy": {"eV": {"ωB97M-V": 7.66, "PBE0-D3(BJ)": 7.86, "r²SCAN-D4": 8.0, "B2GP-PLYP-D3(BJ)": 7.98, "CCSD(T)": 7.78}, "agreement": "They agree on its sign, and span 0.34 eV (4% of ωB97M-V's).", "of_which_eV": {"zero-point": 0.04, "spin–orbit": 0.0}}, "the_ion's_relaxation_from_the_neutral's_structure_in_ωB97M-V_eV": -0.39, "the_orbital_that_is_emptied_in_ωB97M-V": {"percent_on": {"Rh 4d": 57, "C 2s": 16, "C 2p": 14, "O 2p": 6, "beyond the free atoms' filled and partly filled shells": 6}, "rms_radius_Å": 1.6, "note": "One of the two states is a broken-symmetry singlet, which can make this orbital too local.", "without_that_electron_it_is_a": "singlet"}}, "attachment": {"vertical_electron_affinity": {"eV": {"ωB97M-V": 1.29, "PBE0-D3(BJ)": 1.36, "r²SCAN-D4": 1.49, "B2GP-PLYP-D3(BJ)": 1.91, "CCSD(T)": 1.57}, "agreement": "They agree on its sign, and span 0.62 eV (48% of ωB97M-V's).", "of_which_eV": {"spin–orbit": 0.0}}, "adiabatic_electron_affinity": {"eV": {"ωB97M-V": 1.82, "PBE0-D3(BJ)": 2.01, "r²SCAN-D4": 2.23, "B2GP-PLYP-D3(BJ)": 2.53, "CCSD(T)": 2.23}, "agreement": "They agree on its sign, and span 0.71 eV (39% of ωB97M-V's).", "of_which_eV": {"zero-point": 0.0, "spin–orbit": 0.0}}, "anion's_vertical_detachment_energy": {"eV": {"ωB97M-V": 2.16, "PBE0-D3(BJ)": 2.29, "r²SCAN-D4": 2.47, "B2GP-PLYP-D3(BJ)": 2.84, "CCSD(T)": 2.55}, "agreement": "They agree on its sign, and span 0.68 eV (31% of ωB97M-V's).", "of_which_eV": {"spin–orbit": -0.02}}, "the_ion's_relaxation_from_the_neutral's_structure_in_ωB97M-V_eV": -0.53, "the_extra_electron's_orbital_in_the_relaxed_anion_in_ωB97M-V": {"percent_on": {"Rh 4d": 71, "Rh 5s": 25}, "rms_radius_Å": 1.4, "without_that_electron_it_is_a": "doublet"}}, "breaking": {"a_threshold_is": "The least energy that an electron has to bring, for two parts at rest in their lowest forms. An ion can appear later than that, since no barrier or rate of breaking is calculated, and attachment happens only at the molecule's resonances, which aren't calculated either. A negative threshold means that the step gives out energy. To break a bond into neutrals or an ion pair, an electron usually has to excite the molecule first, which can take several eV more than the energy given. Only the breaks that are listed were calculated, and another, such as one within a ligand or the loss of H2 or HX, may need less.", "breaks": [{"parts": [{"species": "Rh(CO)", "name": "carbonylrhodium", "spins": {"Rh(CO)": "doublet", "Rh(CO)⁺": "triplet", "Rh(CO)⁻": "singlet"}, "in_ωB97M-V_eV": {"adiabatic ionisation energy": 7.68, "adiabatic electron affinity": 0.85}}, {"species": "CO", "name": "carbon monoxide", "spins": {"CO": "singlet", "CO⁺": "doublet"}, "in_ωB97M-V_eV": {"adiabatic ionisation energy": 14.21}, "notes": ["No form of CO⁻ was found that holds its electron and lies less than 1 eV above CO, in ωB97X-D3(BJ) and without zero-point energy."]}], "thresholds": [{"bond dissociation energy at 0 K": "Rh(CO)2 → Rh(CO) + CO", "eV": {"ωB97M-V": 1.24, "PBE0-D3(BJ)": 1.66, "r²SCAN-D4": 1.92, "B2GP-PLYP-D3(BJ)": 1.61, "CCSD(T)": 1.48}, "agreement": "They agree on its sign, and span 0.68 eV (55% of ωB97M-V's).", "of_which_eV": {"zero-point": -0.07, "spin–orbit": -0.08}}, {"dissociative ionisation": "e⁻ + Rh(CO)2 → Rh(CO)⁺ + CO + 2 e⁻", "eV": {"ωB97M-V": 8.92, "PBE0-D3(BJ)": 9.45, "r²SCAN-D4": 9.87, "B2GP-PLYP-D3(BJ)": 9.58, "CCSD(T)": 9.34}, "agreement": "They agree on its sign, and span 0.95 eV (11% of ωB97M-V's).", "of_which_eV": {"zero-point": -0.07, "spin–orbit": -0.06}, "dissociation_energy_of_Rh(CO)2⁺_into_these_in_ωB97M-V_eV": 1.26}, {"dissociative ionisation": "e⁻ + Rh(CO)2 → Rh(CO) + CO⁺ + 2 e⁻", "eV": {"ωB97M-V": 15.45, "PBE0-D3(BJ)": 15.64, "r²SCAN-D4": 15.75, "B2GP-PLYP-D3(BJ)": 15.64, "CCSD(T)": 15.47}, "agreement": "They agree on its sign, and span 0.30 eV (2% of ωB97M-V's).", "of_which_eV": {"zero-point": -0.06, "spin–orbit": -0.08}, "dissociation_energy_of_Rh(CO)2⁺_into_these_in_ωB97M-V_eV": 7.79}, {"dissociative attachment": "e⁻ + Rh(CO)2 → Rh(CO)⁻ + CO", "eV": {"ωB97M-V": 0.38, "PBE0-D3(BJ)": 0.49, "r²SCAN-D4": 0.51, "B2GP-PLYP-D3(BJ)": 0.02, "CCSD(T)": 0.02}, "agreement": "They leave its sign open, as one is within 0.05 eV of zero, and span 0.49 eV (129% of ωB97M-V's).", "of_which_eV": {"zero-point": -0.07, "spin–orbit": 0.01}, "dissociation_energy_of_Rh(CO)2⁻_into_these_in_ωB97M-V_eV": 2.2}, {"ion pair": "e⁻ + Rh(CO)2 → Rh(CO)⁻ + CO⁺ + e⁻", "eV": {"ωB97M-V": 14.6, "PBE0-D3(BJ)": 14.46, "r²SCAN-D4": 14.34, "B2GP-PLYP-D3(BJ)": 14.05, "CCSD(T)": 14.01}, "agreement": "They agree on its sign, and span 0.59 eV (4% of ωB97M-V's).", "of_which_eV": {"zero-point": -0.06, "spin–orbit": 0.01}}]}], "notes": ["In ωB97M-V the lowest dissociative ionisation here is e⁻ + Rh(CO)2 → Rh(CO)⁺ + CO + 2 e⁻, at 8.92 eV. It's the lowest in the other methods too."]}, "structures": [{"species": "Rh(CO)2", "spin": "doublet", "⟨S²⟩_in_ωB97M-V": 0.76, "in_ωB97X-D3(BJ)": {"parts": [{"part": "Rh", "count": 1, "Hirshfeld_charge_e": 0.18, "Hirshfeld_spin": 0.75}, {"part": "CO", "count": 2, "distances_Å": {"Rh–C": 1.875}, "Hirshfeld_charge_e": -0.09, "Hirshfeld_spin": 0.13}], "angles_degrees": {"C–Rh–C": [100]}, "zero_point_energy_eV": 0.411, "harmonic_wavenumbers_cm⁻¹": "80 272 290 335 432 458 523 2086 2146", "atoms_Å": "Rh 0.000 0.000 0.000; C 1.171 1.266 -0.737; O 1.954 2.051 -1.006; C 0.572 0.040 1.785; O 1.048 0.195 2.811"}}, {"species": "Rh(CO)2⁺", "spin": "singlet", "spins_relaxed": ["singlet", "triplet"], "electronic_energies_of_other_low_spins_over_this_one_eV": {"triplet": {"ωB97M-V": -0.08, "PBE0-D3(BJ)": 0.05, "r²SCAN-D4": 0.2, "B2GP-PLYP-D3(BJ)": 0.08}}, "starts_relaxed": {"by the learned potential": 22, "by DFT": 9}, "in_ωB97X-D3(BJ)": {"parts": [{"part": "Rh", "count": 1, "Hirshfeld_charge_e": 0.62}, {"part": "CO", "count": 2, "distances_Å": {"Rh–C": 1.856}, "Hirshfeld_charge_e": 0.19}], "angles_degrees": {"C–Rh–C": [86]}, "zero_point_energy_eV": 0.452, "harmonic_wavenumbers_cm⁻¹": "112 364 384 386 428 465 612 2248 2292", "atoms_Å": "Rh 0.000 0.000 0.000; C 1.256 1.208 -0.640; O 2.008 1.937 -1.041; C 0.831 0.194 1.649; O 1.323 0.301 2.652"}}, {"species": "Rh(CO)2⁻", "spin": "singlet", "spins_relaxed": ["singlet", "triplet"], "starts_relaxed": {"by the learned potential": 18, "by DFT": 6}, "in_ωB97X-D3(BJ)": {"parts": [{"part": "Rh", "count": 1, "Hirshfeld_charge_e": -0.2}, {"part": "CO", "count": 2, "distances_Å": {"Rh–C": 1.831}, "Hirshfeld_charge_e": -0.4}], "angles_degrees": {"C–Rh–C": [124]}, "zero_point_energy_eV": 0.409, "harmonic_wavenumbers_cm⁻¹": "74 295 324 400 492 528 599 1899 1987", "atoms_Å": "Rh 0.000 0.000 0.000; C 0.903 0.701 -1.430; O 1.323 1.437 -2.234; C -1.082 0.976 1.108; O -1.677 1.851 1.602"}}], "notes_on_the_results": {"doubts": ["ωB97M-V is 0.58 eV from CCSD(T) for e⁻ + Rh(CO)2 → Rh(CO)⁻ + CO⁺ + e⁻ (and over 0.35 eV for the anion's vertical detachment energy, the adiabatic electron affinity and 2 more thresholds), so the main value is unsure.", "CCSD(T) is unsure, since its triples move it by 0.74 eV for e⁻ + Rh(CO)2 → Rh(CO)⁺ + CO + 2 e⁻.", "The methods disagree on the spin of Rh(CO)2⁺: the triplet is lower in ωB97M-V, by up to 0.08 eV. The relaxed Rh(CO)2⁺ is taken as the singlet in every method.", "In ωB97M-V, Rh(CO)2⁺ at the neutral's structure is a mixture of spins (⟨S²⟩ is 0.36, against 0.00 for a pure singlet), and no energy is corrected for that."]}, "run_times": ["ωB97X-D3(BJ) relaxations of a neutral species, with its vibrations, and its single points in four functionals and with spin–orbit coupling, and its ions at that structure, its Hartree–Fock orbitals and its dipole in small fields, in PySCF, 3 runs (2 to 5 atoms): 21 to 1,090 s each on 4 vCPUs (AMD EPYC).", "CCSD(T) in a quadruple-zeta basis, in PySCF, 6 runs (5 atoms): 136 to 779 s each on 16 vCPUs (AMD EPYC, Intel Xeon).", "search over the ions' shapes, conformers and spins, with the learned potential OrbMol-v2, 2 runs (3 to 5 atoms): 18 to 38 s each on 4 vCPUs (AMD EPYC).", "ωB97X-D3(BJ) relaxations of a cation, with its vibrations, and its single points in four functionals and with spin–orbit coupling, in PySCF, 3 runs (2 to 5 atoms): 26 to 832 s each on 4 vCPUs (AMD EPYC).", "ωB97X-D3(BJ) relaxations of an anion, with its vibrations, and its single points in four functionals and with spin–orbit coupling, in PySCF, 2 runs (3 to 5 atoms): 273 to 536 s each on 4 vCPUs (AMD EPYC).", "search over shapes, conformers and spins, with the learned potential OrbMol-v2 (3 atoms): 13 s on 4 vCPUs (AMD EPYC).", "CCSD(T) in a quadruple-zeta basis, in PySCF, 6 runs (3 atoms): 57 to 170 s each on 8 vCPUs (AMD EPYC, Intel Xeon).", "CCSD(T) in a quadruple-zeta basis, in PySCF, 2 runs (2 atoms): 7 to 11 s each on 4 vCPUs (AMD EPYC).", "ωB97X-D3(BJ) relaxations of an anion, in PySCF (2 atoms): 14 s on 4 vCPUs (AMD EPYC).", "a repeat of two charges' ωB97M-V single points, for the orbital between them, in PySCF (5 atoms): 47 s on 4 vCPUs (AMD EPYC)."]}